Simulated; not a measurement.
{"formula": "Sr2CaMoO6", "space_group": "P2_1/c", "property": "band gap", "method": {"name": "HSE06, without phonons or spin–orbit coupling, but for the values that name the coupling", "program": "dft", "known_error": "In our tests on 25 oxides of early transition metals to which it gave 2 to 4 eV, HSE06 missed the measured gap, mostly an edge of absorption, by 0.4 eV on average, and was usually too wide."}, "notes": ["HSE06's band edges were sought on its k-mesh, at points where the ground state's bands lie at or near their edges, and where its own levels pointed to a narrower gap. So a place that symmetry doesn't fix is usually taken from those bands, and is only rough.", "Coordinates of k are in the reciprocal axes of the conventional cell."], "values": {"band_gap_eV": 3.79, "gap_type": "indirect", "valence_top_at": "near k = (0.02, 0.35, −0.24)", "conduction_bottom_at": "Γ", "least_direct_gap_eV": 3.83, "least_direct_gap_at": "Γ", "band_gap_with_spin_orbit_eV": 3.78}, "measured": ["The measured optical gap is 2.7 eV, at room temperature, from the onset of optical absorption, taken here to be of the form with space group P2_1/c (quoted by Berger and Neaton, Physical Review B, 2012).", "A measured optical gap includes the effect of vibrations, which usually narrow it, by as much as 1 eV in the widest gaps. The exciton's binding lowers it too, and only some calculations include that. It can lie above a calculated one where the gap is indirect or forbidden, or where it is read from a Tauc plot, which depends on the kind of transition that is assumed.", "Measured: band gap 2.7 eV (powder, diffuse reflectance)."], "structure": {"cell": {"a": 5.749, "b": 5.87, "c": 9.979, "beta": 124.97}, "sites": [["Sr", "4e", 0.2582, 0.044, 0.7486], ["Ca", "2a", 0, 0, 0], ["Mo", "2d", 0.5, 0, 0.5], ["O", "4e", 0.1911, 0.0268, 0.2733], ["O", "4e", 0.2713, 0.6868, 0.04], ["O", "4e", 0.3645, 0.232, 0.0474]], "relaxed_in": "r²SCAN", "starting_structure": "a measured one from the Crystallography Open Database"}, "ground_state": {"method": "r²SCAN", "program": "dft", "energy_above_hull_meV_per_atom": 0, "band_gap_eV": 2.78, "magnetic_order": "none"}, "notes_on_the_results": {"notes": ["The gap with spin–orbit coupling is HSE06's, less the 0.01 eV that the coupling takes from the gap in r²SCAN on this structure."]}, "run_times": {"this_property": ["HSE06 single point with band energies (20 atoms, 36 k-points, bands at 6 k-points): 2.5 min on 16 vCPUs (AMD EPYC).", "r²SCAN+SOC single point with band energies (20 atoms, 36 k-points, with a search for the band edges): 5.3 min on 16 vCPUs (AMD EPYC).", "Together these used 2.1 vCPU-hours.", "Of these, the runs added for a study of the band edges with spin–orbit coupling used 86 vCPU-minutes."]}}